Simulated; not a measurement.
{"formula": "RbCr2Cl6", "space_group": "P-31m", "property": "effective masses", "method": {"name": "r²SCAN+U+rVV10 without spin–orbit coupling or phonons, as the bare bands' conductivity masses, averaged over each edge's carriers at 300 K", "program": "The DFT code and BoltzTraP2 26.3.1"}, "notes": ["A carrier's mass is the harmonic mean over directions.", "The distance to the next band is the least at one k-point, among the states within 0.1 eV of the edge.", "The masses are averaged over magnetic domains.", "A density-of-states mass is that of one band with both spins which would hold as many carriers.", "The moments are held in their order, which a real crystal may have lost at 300 K. Another order, even of nearly the same energy, can halve or double a heavy mass.", "These masses can depend strongly on the U, and with the same U two codes differed by a quarter in one of our tests. Real carriers in such a crystal may hop as small polarons, which are left out.", "Coordinates of k are in the reciprocal axes of the conventional cell.", "The remaining notes are on the crystal's structure and ground state.", "In our tests on five chlorides and bromides, the gap in r²SCAN with a U was up to 1.5 eV too narrow.", "r²SCAN+U+rVV10 can choose the wrong magnetic order, or give one to a crystal that really has none."], "caution": "Some of these results are doubtful; see the notes after them.", "structure": {"cell": {"a": 6.308, "c": 7.226}, "sites": [["Rb", "1a", 0, 0, 0], ["Cr", "2d", "1/3", "2/3", 0.5], ["Cl", "6k", 0.3689, 0, 0.3104]], "relaxed_in": "r²SCAN+U+rVV10 (U = 1 eV on Cr)", "starting_structure": "a calculated one from the Alexandria database"}, "values": {"electron_mass_mₑ": 12, "electron_masses_by_direction_mₑ": {"in the ab plane": 9.4, "along c": 33}, "electron_density_of_states_mass_mₑ": 12, "effective_density_of_conduction_states_at_300_K_per_cm3": 9.8e+20, "conduction_bottom_at": "near k = (0.22, 0.2, 0.45)", "distance_to_the_next_conduction_band_of_its_spin_eV": 0.48, "distance_to_the_conduction_bottom_of_the_other_spin_eV": 2.15, "hole_mass_mₑ": 19, "hole_masses_by_direction_mₑ": {"in the ab plane": 19, "along c": 20}, "hole_density_of_states_mass_mₑ": 11, "effective_density_of_valence_states_at_300_K_per_cm3": 9.5e+20, "valence_top_at": "L", "distance_to_the_next_valence_band_of_its_spin_eV": 1.77, "distance_to_the_valence_top_of_the_other_spin_eV": 2.82}, "ground_state": {"method": "r²SCAN+U+rVV10", "program": "dft", "energy_above_hull_meV_per_atom": 52, "magnetic_order": "ferromagnetic", "kind_of_order_is_decided_in_this_method": false}, "notes_on_the_results": {"notes": ["The conduction band comes within 0.02 eV of its bottom at L too.", "The gap of these bands, 0.18 eV, is well under HSE06's, 0.56, but HSE06 can overstate the gaps of such compounds, so either may be the nearer.", "The real crystal may be a metal, without these band edges.", "The remaining notes are on the crystal's structure and ground state.", "The magnetic order is undecided, since the lowest states are too close to rank with confidence.", "In its magnetic order, a distortion strains the crystal by up to 1.5% and shifts atoms by up to 0.08 Å, which is averaged out in the structure that is given."], "on_the_method": {"known_error": "We have no test on magnets or on bands as narrow as its electrons' and holes', whose masses depend strongly on the functional and the U, and whose real carriers often hop as small polarons."}}, "run_times": {"this_property": ["r²SCAN+U+rVV10 single point with band energies, 5 runs (9 atoms, 160 k-points, spin-polarised): from 8 s (bands at 1 k-point) to 55 s (bands at 320 k-points) on 16 vCPUs, summing to 2.2 min.", "BoltzTraP2, band interpolation and Boltzmann transport (9 atoms, 2 bands, 327 irreducible k-points): 2 s on 4 vCPUs (AMD EPYC).", "Together these used 36 vCPU-minutes."]}}